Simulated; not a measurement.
{"formula": "Ta2PdS6", "space_group": "C2/m", "property": "plasma frequency and Fermi velocity", "method": {"name": "r²SCAN+rVV10", "program": "The DFT code and BoltzTraP2 26.3.1", "known_error": "In our tests on 28 metals, its plasma frequencies missed the measured ones by 13% in the median and were mostly too high, most of all in the magnets Fe and FeSn, at 1.7 and 2.6 times the measured."}, "notes": ["BoltzTraP2 interpolated the bands from 908 irreducible k-points. The sums over the Fermi surface are at 300 K, without spin–orbit coupling. The plasma frequency is Drude's, unscreened. All electrons are taken to have one mean free path λ, which isn't calculated. Correlations that make electrons heavier are left out."], "caution": "Some of these results are doubtful; see the notes after them.", "structure": {"cell": {"a": 11.893, "b": 3.279, "c": 9.992, "beta": 115.71}, "sites": [["Pd", "2a", 0, 0, 0], ["Ta", "4i", 0.3151, 0, 0.7059], ["S", "4i", 0.0128, 0, 0.241], ["S", "4i", 0.2172, 0, 0.1277], ["S", "4i", 0.3397, 0, 0.4592]], "relaxed_in": "r²SCAN+rVV10", "starting_structure": "a measured one from the Crystallography Open Database"}, "values": {"plasma_frequency_eV": 0.8, "rms_fermi_velocity_1e5_m_per_s": 2.56, "resistivity_times_mean_free_path_1e-16_ohm_m2": 228, "lowest_plasma_frequency_eV": 0.16, "highest_plasma_frequency_eV": 1.3, "resistivity_times_mean_free_path_along_best_axis_1e-16_ohm_m2": 91.8, "resistivity_times_mean_free_path_along_worst_axis_1e-16_ohm_m2": null}, "ground_state": {"method": "r²SCAN+rVV10", "program": "dft", "energy_above_hull_meV_per_atom": 0, "magnetic_order": "none"}, "notes_on_the_results": {"notes": ["The plasma frequency is 1.30 eV along b, 0.45 at 11° from the normal to the ab plane and 0.16 at 11° from a, with a root mean square of 0.80.", "The resistivity times λ is 91.8 × 10⁻¹⁶ Ω m² along b, 510 at 12° from the normal to the ab plane and 3200 at 12° from a, with a harmonic mean of 228. A product of over 999 isn't given as a value, since it is only rough, and the k-mesh's noise can make it far too low.", "A plasma frequency under 0.2 eV may be mostly the k-mesh's noise.", "In this method it has few carriers, whose number rests on a slight overlap of the bands, so these figures are only rough.", "The remaining notes are on the crystal's structure and ground state.", "The ground state's bands, in r²SCAN+rVV10, touch or overlap only slightly, and that functional can close a real gap."]}, "run_times": {"this_property": ["r²SCAN+rVV10 single point with band energies, 5 runs (9 atoms, 288 k-points): from 7 s (bands at 125 k-points) to 20 s (bands at 908 k-points) on 16 vCPUs (AMD EPYC), summing to 55 s.", "BoltzTraP2, band interpolation and Boltzmann transport, 3 runs (9 atoms, 2 bands): from 2 s (125 irreducible k-points) to 4 s (908 irreducible k-points) on 4 vCPUs (AMD EPYC), summing to 8 s.", "Together these used 15 vCPU-minutes."]}}